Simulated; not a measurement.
{"formula": "Tl2PbNiF6", "space_group": "Pmmn", "property": "relaxed structure and formation energy", "method": {"name": "r²SCAN+U (U = 2.4 eV on Ni)", "program": "dft", "known_error": "On oxides and halides with a U in our tests, it missed measured formation enthalpies by 0.03 eV per atom and volumes by 1% on average. Its competing phases and elements may have used any of our builds. Put on one zero, their energies agreed within 0.13 meV per atom in nine of ten, but about one magnetic run in fifty ended in another state."}, "notes": ["A learned potential took the relaxation's first steps, and DFT finished it. No distortion of lower symmetry was looked for, except any that an order of spins or orbitals brings, so the crystal may be unstable against one.", "The values with spin–orbit coupling rest on a further run, with no atom moved and the spins started along c. All the others leave it out. In our tests on four compounds of Pb, formation energies lay 0.12 eV per atom below measured enthalpies on average without the coupling, and 0.03 below with it.", "The hull is built from a list of measured and predicted phases of these elements, in the same method. Most of those were relaxed by a learned potential and then loosely by DFT, which in a few left the potential's cell as it was.", "The energies of the metals with a U, and of O₂, F₂ and Cl₂, each have a shift that is fitted to measured formation enthalpies.", "In our tests on fluorides of Cr and Co, the method favoured the metal's higher valence by about 0.2 eV per metal atom, which bears on the energy above the hull.", "A label such as F1 counts that element's sites, in the structure's order.", "The formation energy is relative to hcp Tl, fcc Pb, Ni's fitted energy and F₂'s fitted energy.", "Our list of phases has no other structure of this formula, so none was compared.", "Its gap is called direct or indirect in the zone of the magnetic cell, which is twice as large as the crystal's primitive cell and folds its bands.", "In our tests on five chlorides and bromides, the gap in r²SCAN with a U was up to 1.5 eV too narrow. We have tested no fluoride, whose gap may be several eV too narrow.", "With spin–orbit coupling a gap in r²SCAN+U is usually too narrow, so it needn't be nearer the real one than the gap without.", "r²SCAN+U can choose the wrong magnetic order, or give one to a crystal that really has none."], "caution": "Some of these results are doubtful; see the notes after them.", "values": {"formation_energy_eV_per_atom": -2.21, "energy_above_hull_meV_per_atom": 36, "band_gap_eV": 3.83, "gap_is_direct": false, "least_direct_gap_eV": 3.93, "density_g_per_cm3": 7.61, "volume_Å3_per_atom": 17.2, "magnetic_order": "antiferromagnetic", "kind_of_order_is_decided_in_this_method": true, "net_moment_μB_per_formula_unit": 0.0, "formation_energy_with_spin_orbit_eV_per_atom": -2.134, "band_gap_with_spin_orbit_eV": 3.6, "dimensions_of_bonding": 3, "is_polar": false, "nearest_neighbours_Å": {"Ni–F": 1.99, "Pb–F": 2.42, "Tl–F": 2.74}, "neighbours": {"Tl": "9 F at 2.74 to 3.15 Å [2 more F at 3.65 Å]", "Pb": "6 F (4 at 2.42 and 2 at 2.46 Å) [PbF₆ octahedron, angles 77 to 102°]", "Ni": "6 F (2 at 1.99, 2 at 2.02 and 2 at 2.03 Å) [NiF₆ octahedron]", "F1": "1 Ni at 2.02 Å, 1 Pb at 2.42 Å (Ni–F–Pb 164°) and 3 Tl (1 at 2.74 and 2 at 3.00 Å)", "F2": "1 Ni at 2.03 Å, 1 Pb at 2.46 Å (Ni–F–Pb 172°) and 4 Tl (2 at 2.84 and 2 at 3.15 Å)", "F3": "1 Ni at 1.99 Å, 1 Pb at 2.42 Å (Ni–F–Pb 174°) and 2 Tl at 2.90 Å"}, "shortest_distances_of_other_pairs_Å": {"Tl–Ni": 3.6, "Tl–Pb": 3.83, "Tl–Tl": 3.97}, "lowest_mixture_of_other_formulas": [{"formula": "Tl2NiF4", "space_group": "I4/mmm", "share_of_atoms": 0.7, "formation_energy_eV_per_atom": -2.107, "structure_is_from": "the Materials Project"}, {"formula": "PbF2", "space_group": "Fm-3m", "share_of_atoms": 0.3, "formation_energy_eV_per_atom": -2.571, "structure_is_from": "the Materials Project"}], "energy_above_that_mixture_meV_per_atom": 36}, "structure": {"origin_choice": 2, "cell": {"a": 5.999, "b": 8.748, "c": 6.554}, "sites": [["Tl", "4e", 0.25, 0.0229, 0.2112], ["Pb", "2a", 0.25, 0.25, 0.7117], ["Ni", "2b", 0.25, 0.75, 0.7807], ["F", "4e", 0.25, 0.5198, 0.7965], ["F", "4f", 0.5043, 0.25, 0.0059], ["F", "4f", 0.5093, 0.25, 0.4289]], "relaxed_in": "r²SCAN+U (U = 2.4 eV on Ni)", "before_relaxation": {"source": "a calculated one from the Alexandria database", "space_group": "Pmmn", "origin_choice": 2, "cell": {"a": 6.137, "b": 8.906, "c": 6.562}, "sites": [["Tl", "4e", 0.25, 0.0205, 0.214], ["Pb", "2a", 0.25, 0.25, 0.7175], ["Ni", "2b", 0.25, 0.75, 0.7734], ["F", "4e", 0.25, 0.5204, 0.7877], ["F", "4f", 0.5097, 0.25, 0.0076], ["F", "4f", 0.5114, 0.25, 0.4394]]}}, "notes_on_the_results": {"notes": ["Through its 9 F, Tl shares faces with 3 Tl, 1 Pb and 3 Ni, edges with 1 Tl and 3 Pb, and corners with 6 Tl. Through its 6 F, Pb shares faces with 2 Tl, edges with 6 Tl, and corners with 6 Ni. Through its 6 F, Ni shares faces with 6 Tl, and corners with 6 Pb.", "Occupations of the d shells' natural orbitals, out of 1 for each spin, with U = 2.4 eV on Ni: Ni, majority 1.00 × 3, 0.99 × 2 and minority 1.00 × 3, 0.11, 0.10.", "Its band edges weren't searched for again with spin–orbit coupling, so its gap with that may be too wide."]}, "run_times": {"relaxation_and_ground_state": ["The learned potential PET-OMat, first guess at the structure, which DFT may not use (20 atoms): 6 s on 4 vCPUs (AMD EPYC).", "r²SCAN+U single point, 8 runs: from 15 s (20 atoms, 24 k-points, light settings) to 37 s (40 atoms, 12 k-points, spin-polarised, light settings) on 4 vCPUs (Intel Xeon), summing to 3.2 min.", "r²SCAN+U single point, 4 runs (40 atoms, spin-polarised, light settings): from 9 s to 13 s (both of those: 12 k-points) on 16 vCPUs, summing to 45 s.", "r²SCAN+U relaxation, 3 runs (spin-polarised): from 16 s (40 atoms, 60 k-points, 2 steps) to 27 s (20 atoms, 36 k-points, 7 steps) on 16 vCPUs, summing to 61 s.", "r²SCAN+U single point with band energies, 4 runs (40 atoms, spin-polarised): from 29 s (12 k-points, bands at 14 k-points) to 85 s (60 k-points, bands at 43 k-points) on 16 vCPUs (Intel Xeon), summing to 3.7 min.", "r²SCAN+U+SOC single point with band energies (40 atoms, 12 k-points, bands at 14 k-points): 85 s on 16 vCPUs (Intel Xeon).", "Together these used 2.0 vCPU-hours."]}}